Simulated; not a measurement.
{"formula": "Sr2RhPt3As4", "space_group": "P-4m2", "property": "relaxed structure and formation energy", "method": {"name": "r²SCAN", "program": "our DFT code", "known_error": "On compounds other than oxides and halides in our tests, it missed measured formation enthalpies by 0.06 eV per atom and volumes by 1.6% on average. Its competing phases and elements may have used any of our builds. Put on one zero, their energies agreed within 0.13 meV per atom in nine of ten, but about one magnetic run in fifty ended in another state."}, "notes": ["A learned potential took the relaxation's first steps, and DFT finished it. No distortion of lower symmetry was looked for, except any that an order of spins or orbitals brings, so the crystal may be unstable against one.", "The values with spin–orbit coupling rest on a further run, with no atom moved. All the others leave it out. In our tests on six compounds, our DFT code and VASP differed by 0.01 eV per atom on average in the coupling's effect on the formation energy.", "The hull is built from a list of measured and predicted phases of these elements, in the same method. Most of those were relaxed by a learned potential and then loosely by DFT, which in a few left the potential's cell as it was.", "In our tests the cohesive energies of 22 transition metals missed by 0.4 eV per atom on average, and a compound carries its elements' errors in proportion.", "The states at the Fermi level are averaged over about 0.1 eV.", "A label such as Pt1 counts that element's sites, in the structure's order.", "The formation energy is relative to fcc Sr (ferromagnetic in r²SCAN, unlike the real metal; the moments lower that metal by about 8 meV per Sr atom), fcc Rh, fcc Pt and black As (not its usual form).", "Our list of phases has no other structure of this formula, so none was compared."], "structure": {"cell": {"a": 4.47, "c": 9.883}, "sites": [["Sr", "2g", 0, 0.5, 0.2539], ["Rh", "1a", 0, 0, 0], ["Pt", "1b", 0.5, 0.5, 0], ["Pt", "2g", 0, 0.5, 0.6191], ["As", "1c", 0.5, 0.5, 0.5], ["As", "1d", 0, 0, 0.5], ["As", "2g", 0, 0.5, 0.8752]], "relaxed_in": "r²SCAN", "before_relaxation": {"source": "a calculated one from the Alexandria database", "space_group": "P-4m2", "cell": {"a": 4.519, "c": 9.909}, "sites": [["Sr", "2g", 0, 0.5, 0.2536], ["Rh", "1a", 0, 0, 0], ["Pt", "1b", 0.5, 0.5, 0], ["Pt", "2g", 0, 0.5, 0.6197], ["As", "1c", 0.5, 0.5, 0.5], ["As", "1d", 0, 0, 0.5], ["As", "2g", 0, 0.5, 0.8762]]}}, "values": {"formation_energy_eV_per_atom": -0.84, "energy_above_hull_meV_per_atom": 89, "cohesive_energy_eV_per_atom": 4.6, "band_gap_eV": 0.0, "states_at_fermi_level_per_eV_per_atom": 0.59, "unenhanced_sommerfeld_coefficient_mJ_per_K2_per_mol_of_atoms": 1.4, "density_g_per_cm3": 9.78, "volume_Å3_per_atom": 19.75, "magnetic_order": "none", "formation_energy_with_spin_orbit_eV_per_atom": -0.828, "band_gap_with_spin_orbit_eV": 0.0, "states_at_fermi_level_with_spin_orbit_per_eV_per_atom": 0.55, "dimensions_of_bonding": 3, "is_polar": false, "nearest_neighbours_Å": {"Pt–As": 2.53, "Rh–As": 2.55, "Sr–As": 3.3}, "neighbours": {"Sr": "8 As (4 at 3.30 and 4 at 3.41 Å), 2 Rh at 3.36 Å and 6 Pt (2 at 3.36 and 4 at 3.40 Å) [1 more As at 3.74 Å]", "Rh": "4 As at 2.55 Å [RhAs₄ tetrahedron, angles 103 to 122°]", "Pt1": "4 As at 2.55 Å [PtAs₄ tetrahedron, angles 103 to 122°]", "Pt2": "5 As at 2.53 Å [distorted PtAs₅ square pyramid]", "As1 and As2": "4 Pt at 2.53 Å and 4 Sr at 3.30 Å", "As3": "3 Pt (1 at 2.53 and 2 at 2.55 Å), 2 Rh at 2.55 Å and 4 Sr at 3.41 Å"}, "shortest_distances_of_other_pairs_Å": {"Rh–Pt": 3.16, "Pt–Pt": 3.94}, "lowest_mixture_of_other_formulas": [{"formula": "SrPtAs", "space_group": "I4_1md", "share_of_atoms": 0.5, "formation_energy_eV_per_atom": -1.164, "structure_is_from": "Alexandria"}, {"formula": "SrPt4As6", "space_group": "C2/c", "share_of_atoms": 0.333, "formation_energy_eV_per_atom": -0.769, "structure_is_from": "the Materials Project"}, {"formula": "Rh2As", "space_group": "Fm-3m", "share_of_atoms": 0.15, "formation_energy_eV_per_atom": -0.525, "structure_is_from": "the Materials Project"}, {"formula": "Sr2Pt8As", "space_group": "Amm2", "share_of_atoms": 0.017, "formation_energy_eV_per_atom": -0.712, "structure_is_by_analogy": true}], "energy_above_that_mixture_meV_per_atom": 89}, "notes_on_the_results": {"notes": ["Through its 8 As, Sr shares faces with 4 Sr and 5 Pt, edges with 4 Sr, 2 Rh and 2 Pt, and corners with 4 Sr, 4 Rh and 8 Pt. Through its 4 As, Rh shares edges with 4 Sr and 4 Pt, and corners with 8 Sr, 4 Rh (Rh–As–Rh 122°) and 4 Pt. Through its 4 As, Pt1 shares edges with 4 Sr and 4 Rh, and corners with 8 Sr and 8 Pt (Pt–As–Pt 119 to 122°). Through its 5 As, Pt2 shares faces with 5 Sr, edges with 4 Pt, and corners with 4 Sr, 2 Rh and 6 Pt (Pt–As–Pt 119 to 124°).", "No lower state came from starting with parallel or opposed spins."]}, "run_times": {"relaxation_and_ground_state": ["The learned potential PET-MAD, first guess at the structure, which DFT may not use (10 atoms): 13 s on 4 vCPUs (AMD EPYC).", "Our DFT code, r²SCAN single point, 9 runs (10 atoms): from 12 s (196 k-points, light settings) to 33 s (192 k-points, spin-polarised, light settings) on 4 vCPUs (AMD EPYC), summing to 3.1 min.", "Our DFT code, r²SCAN single point, 3 runs (20 atoms, spin-polarised, light settings): from 20 s (100 k-points) to 32 s (128 k-points) on 16 vCPUs (AMD EPYC), summing to 72 s.", "Our DFT code, r²SCAN relaxation (10 atoms, 196 k-points, 6 steps): 10 s on 16 vCPUs (AMD EPYC).", "Our DFT code, r²SCAN single point with band energies (10 atoms, 256 k-points, bands at 115 k-points): 17 s on 16 vCPUs (AMD EPYC).", "Our DFT code, r²SCAN single point with density of states (10 atoms, 147 k-points, 1,176-point k-mesh for the density of states): 14 s on 16 vCPUs (AMD EPYC).", "Our DFT code, r²SCAN+SOC single point with density of states (10 atoms, 147 k-points, 1,176-point k-mesh for the density of states): 43 s on 16 vCPUs (AMD EPYC).", "Together these used 55 vCPU-minutes."]}}